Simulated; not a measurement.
{"formula": "MgCd4Se5", "space_group": "I-4", "property": "point defect", "of": {"defect": "Al on Mg's site"}, "method": {"name": "r²SCAN+rVV10 supercell at one k-point, searched from several starting structures in PBEsol, corrected for its size, and set against HSE06's band edges", "program": "VASP 6.6.1, with our DFT code for the band edges and the permittivity, and pydefect 0.10.1 for the correction"}, "notes": ["Charges from +1 to −1 were calculated, in a supercell of 50 atoms whose images lie 9.6 Å apart. There, at one mean-value k-point, away from Γ, VASP relaxed ten defect structures with PBEsol, and then, with r²SCAN+rVV10, the best at each charge that the defect held. A relaxation stops, often at its first step in the second functional, once it is predicted to gain under 4 meV more in the first or 8 meV in the second, and that gain is counted. One that runs out of steps may have up to 50 meV left. The size correction (after Kumagai and Oba) uses a static permittivity of 9.0.", "Only the nearest neighbours are listed, so longer bonds may be left out.", "The remaining notes are on the crystal's structure and ground state.", "The gap in r²SCAN+rVV10 is typically 20 to 30% too narrow, by our tests."], "caution": "Some of these results are doubtful; see the notes after them.", "values": {"host_band_gap_eV": 1.94, "stable_charges": [1, 0], "transition_levels": [{"charges": "+1/0", "above_valence_band_eV": 1.92, "below_conduction_band_eV": 0.02, "kind": "shallow donor"}], "formation_energy_with_fermi_level_at_valence_band_top_eV": {"+1": -1.65, "0": 0.27}, "formation_energy_with_fermi_level_in_mid_gap_eV": -0.68, "growth_for_these_energies": {"favours_the_defect": "most", "chemical_potentials_from_elements_at_0_K_eV": {"Al": -0.44, "Mg": -1.49}, "in_equilibrium_with": ["the phases into which the crystal would decompose, in its place", "elemental Cd", "solid CdSe from the Materials Project", "solid MgSe from the Materials Project", "solid CdAl₂Se₄ from the Materials Project"]}}, "structure": {"cell": {"a": 9.589, "c": 6.065}, "sites": [["Mg", "2a", 0, 0, 0], ["Cd", "8g", 0.1003, 0.2984, 0.5008], ["Se", "2c", 0, 0.5, 0.25], ["Se", "8g", 0.0973, 0.8044, 0.757]], "relaxed_in": "r²SCAN+rVV10", "starting_structure": "a calculated one, made by putting other elements into a structure from the Materials Project or the Crystallography Open Database and relaxing it with the learned potential PET-OMat"}, "ground_state": {"method": "r²SCAN+rVV10", "program": "our DFT code", "energy_above_hull_meV_per_atom": 6, "magnetic_order": "none"}, "notes_on_the_results": {"notes": ["Aligned by the mean electrostatic potential, HSE06's valence-band top lies 0.28 eV below r²SCAN+rVV10's, and its conduction-band bottom 0.21 eV above r²SCAN+rVV10's, whose gap is 1.44 eV with the supercell's settings. Unless it is said below, a deep level stays put while those edges move, so its depth changes by that edge's shift.", "The level (+1/0) is shallow: no deeper state of its electron was found by a search that began in PBEsol, and a hydrogen-like model with a calculated band mass of 0.14 free-electron masses binds it by roughly 0.024 eV.", "At a charge of +1, it has 4 Se at 2.41 Å, where Mg had 4 Se at 2.56 Å.", "These energies put the crystal 6 meV per atom above its competing phases of other formulas, which is within the functional's error, so it is taken as level with them, which narrows the chemical potentials' range or fixes them.", "At a charge of −1 the extra electrons spread widely from each of the search's usual starting structures that settled in PBEsol, whose conduction band lies too low. So three distorted starting structures were relaxed again at a k-point where that band lies 0.95 eV higher. The lowest structure that kept those electrons localised was relaxed in r²SCAN+rVV10 at the usual k-point, and kept them there too.", "With the Fermi level at the valence-band top, the formation energy is 4.10 eV at a charge of −1. By these runs that charge is never stable, and in a larger cell the defect may not keep it.", "With the Fermi level less than 1.65 eV above the valence-band top its energy is below zero, so it would form until it had pushed the Fermi level back."], "on_the_method": {"known_error": "Twenty donors' levels were 0.15 eV from measured ones on average, but the seven deeper than 0.1 eV were 0.4 off and the worst 1.4; formation energies were 0.5 eV off for Schottky and Frenkel pairs, nearly all in halides, and a like calculation of neutral oxygen vacancies was 0.8 eV off."}}, "run_times": {"this_property": ["Our DFT code, r²SCAN single point, 2 runs (10 atoms): 7 s (32 k-points) and 14 s (160 k-points) on 4 vCPUs (AMD EPYC).", "Our DFT code, r²SCAN single point with band energies, 2 runs (10 atoms, 32 k-points): 7 s (bands at 3 k-points) and 23 s (bands at 45 k-points) on 4 vCPUs (AMD EPYC).", "Our DFT code, HSE06 single point (10 atoms, 45 k-points): 44 s on 16 vCPUs (Intel Xeon).", "Our DFT code, r²SCAN single point with band energies (10 atoms, 81 k-points, bands at 4 k-points): 11 s on 4 vCPUs (AMD EPYC).", "Our DFT code, r²SCAN DFPT Γ-point phonons, permittivity and Born charges with their ground state (10 atoms, 48 k-points, 192-point k-mesh for the density and further k-points of its own for the field's response): 6.6 min on 4 vCPUs (Intel Xeon Platinum 8488C).", "pydefect, finite-size charge corrections, 10 runs: 2 to 3 s each on 4 vCPUs, summing to 21 s.", "Its runs, timed or not, include those on the perfect crystal, and any on an element, but not those behind its hull of competing phases."]}}